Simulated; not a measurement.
{"formula": "BeSiAs2", "space_group": "I-42d", "property": "point defect", "of": {"defect": "Al on Si's site"}, "method": {"name": "HSE06 supercell at one k-point, with the atoms held where r²SCAN left them after a search in PBEsol, and corrected for its size", "program": "VASP 6.6.1, with our DFT code for the band gap and the permittivities, and pydefect 0.10.1 for the correction", "known_error": "Only two deep acceptors' levels were checked, which were 0.06 and 0.13 eV deeper than measured."}, "notes": ["Charges from +1 to −1 were calculated, in a supercell of 48 atoms whose images lie 10.0 Å apart. There, at one mean-value k-point, away from Γ, VASP relaxed six defect structures with PBEsol, and then, with r²SCAN, the best at each charge that the defect held. A relaxation stops, often at its first step in the second functional, once it is predicted to gain under 4 meV more in the first or 8 meV in the second, and that gain is counted. One that runs out of steps may have up to 50 meV left. The size correction (after Kumagai and Oba) uses a static permittivity of 10.5 to 10.8 by axis.", "Only the nearest neighbours are listed, so longer bonds may be left out.", "A shallow level's depth isn't the hybrid's own, since the model takes its mass and permittivity from the study in r²SCAN.", "The remaining notes are on the crystal's structure and ground state.", "The gap in r²SCAN is typically 20 to 30% too narrow, by our tests."], "caution": "Some of these results are doubtful; see the notes after them.", "structure": {"cell": {"a": 5.334, "c": 10.646}, "sites": [["Be", "4a", 0, 0, 0], ["Si", "4b", 0, 0, 0.5], ["As", "8d", 0.2331, 0.25, 0.125]], "relaxed_in": "r²SCAN", "starting_structure": "a calculated one from the Materials Project"}, "values": {"host_band_gap_eV": 1.66, "stable_charges": [0, -1], "transition_levels": [{"charges": "0/-1", "above_valence_band_eV": 0.06, "below_conduction_band_eV": 1.6, "kind": "shallow acceptor"}]}, "ground_state": {"method": "r²SCAN", "program": "our DFT code", "energy_above_hull_meV_per_atom": 0, "magnetic_order": "none"}, "notes_on_the_results": {"notes": ["VASP then ran HSE06 on two of the defect's structures and on the perfect cell, with the atoms held. Those are the states that were stable in r²SCAN or might become so, and the hybrid hasn't tested any other charge. The valence-band top is the perfect cell's highest level, moved by r²SCAN's step from its k-point to the true top, and the gap of 1.7 eV is HSE06's by our DFT code.", "As the Fermi level rises through the gap, the defect's charge goes from 0 to −1. (0/−1) is shallow: no deeper state of its hole was found, and a hydrogen-like model with a calculated band mass of 0.47 free-electron masses binds it by roughly 0.057 eV. No positive state was found to be stable in the gap.", "Counting from the valence-band top, the study from r²SCAN's energies, in the same gap, has (0/−1) shallow, about 0.057 eV from the valence-band top by a hydrogen-like model.", "At a charge of −1, it has 4 As at 2.41 Å, where Si had 4 As at 2.36 Å.", "In HSE06 some of the charge is in a band at a charge of 0, so that state is left out.", "These further numbers aren't settled. A state at a charge of 0 isn't counted, since some of the charge is in a band. If it is counted, then by HSE06's own states, at 0 and −1, (0/−1) lies 0.24 eV above the valence-band top. The energy of so spread a hole depends on the cell. At its one k-point, the perfect crystal's highest filled level lies 0.22 eV below the valence-band top, and the hole gains up to 0.14 eV by exchange with itself."]}, "run_times": {"this_property": ["Our DFT code, r²SCAN single point (8 atoms, 75 k-points): 7 s on 4 vCPUs (AMD EPYC).", "Our DFT code, HSE06 single point with band energies (8 atoms, 5×5×5 k-mesh, bands at 2 k-points): 38 s on 16 vCPUs (AMD EPYC).", "Our DFT code, r²SCAN single point with band energies (8 atoms, 147 k-points, bands at 4 k-points): 8 s on 4 vCPUs (AMD EPYC).", "Our DFT code, r²SCAN DFPT Γ-point phonons, permittivity and Born charges with their ground state (8 atoms, 147 k-points, further k-points of its own for the field's response): 25 s on 16 vCPUs (AMD EPYC).", "pydefect, finite-size charge corrections, 6 runs: 2 to 3 s each on 4 vCPUs, summing to 17 s.", "Its runs, timed or not, include those on the perfect crystal, and the semilocal search for the defect's structures."]}}